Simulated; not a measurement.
{"formula": "La2Pt4Al5", "space_group": "Fmmm", "property": "optical response and colour of a metal", "method": {"name": "r²SCAN", "program": "dft", "known_error": "In our tests on 21 metals, its reflectance near 633 nm missed the measured one by 4 percentage points in the median, but by 19 to 28 in copper, TiN and AuAl₂, and in an earlier test by 38 in VN."}, "notes": ["The spectrum is that of independent particles, without local fields or spin–orbit coupling. The free electrons' damping isn't calculated, but taken as 0.1 eV. The transitions between bands are smeared by 0.1 eV, and their lifetimes, which would smooth peaks and dips, are left out.", "A reflectance is a flat surface's at normal incidence, and the colour is that of its mirror reflection in daylight. They and ε are means over polarisations. The film is free-standing and has that mean ε, and the sunlight is AM1.5G. The sphere is far smaller than the wavelength, and a value for a range is a mean over photon energy.", "r²SCAN misplaces the f levels of La, so the transitions from or to them are unreliable.", "The lowest plasmon is taken as the first energy at which ε₁ rises through zero with an ε₂ under 2, or under 5 if that zero is sharp. The strongest peak of energy loss can lie far higher. Over 8 eV ε₁ often grazes zero, so the plasmon can be many eV wide, and another zero could have counted. Its energy hasn't been tested against measurement."], "values": {"unscreened_plasma_energy_of_free_electrons_eV": 3.68, "least_unscreened_plasma_energy_over_polarisations_eV": 2.99, "polarisation_of_plasmon_and_onset": "along a", "lowest_plasmon_eV": 15.37, "interband_onset_eV": null, "reflectance_percent": {"450 nm": 46, "550 nm": 53, "633 nm": 52, "650 nm": 51}, "permittivity_at_633_nm": {"ε1": 0.15, "ε2": 18}, "interband_ε2": {"0.5 eV": 75, "0.75 eV": 47, "1 eV": 33, "1.25 eV": 21, "1.5 eV": 18, "2 eV": 18, "3 eV": 11, "5 eV": 9.3}, "colour_CIELAB": {"L*": 77, "a*": -1, "b*": 6, "C*": 7}, "sunlight_absorbed_by_an_opaque_piece_percent": 42, "daylight_through_a_10_nm_film_percent": 28, "width_of_hyperbolic_range_eV": 0.0, "absorption_of_a_small_sphere_in_water_um2_per_um3": {"400 to 700 nm": 19, "700 to 1350 nm": 6.8}, "mean_interband_ε2_from_800_to_2500_nm": 35}, "structure": {"cell": {"a": 5.57, "b": 9.763, "c": 15.709}, "sites": [["La", "8i", 0, 0, 0.3632], ["Pt", "16m", 0, 0.1541, 0.1317], ["Al", "4a", 0, 0, 0], ["Al", "8e", 0.25, 0.25, 0], ["Al", "8f", 0.25, 0.25, 0.25]], "relaxed_in": "r²SCAN", "starting_structure": "a calculated one from the Alexandria database"}, "ground_state": {"method": "r²SCAN", "program": "dft", "energy_above_hull_meV_per_atom": 84, "magnetic_order": "none"}, "notes_on_the_results": {"notes": ["The free electrons' plasma energy is 3.68 eV (4.1 along a, 3.8 along b and 3.0 along c). The plasmon is given for light polarised along a, where the crystal conducts best. That polarisation's ε₁ first rises through zero at 1.70 eV, but with an ε₂ of 17 that is too damped to count as a plasmon. The lowest zero that is sharp, or has little loss, is the plasmon at 15.37 eV.", "For light polarised along a, the ε₂ of the transitions between bands is already over 1 at 0.3 eV, the lowest energy that is looked at, so no onset is given. A clear window, in which it stays under 1 just above the plasmon, is looked for only where the plasmon lies under 5 eV.", "At 633 nm, by axis, ε is 0.82 + 20i along a, 1.4 + 17i along b and −1.8 + 18i along c. Depending on the polarisation, it reflects 53% along a, 50% along b and 54% along c, a contrast of 4 points.", "The absorption of a small sphere of it in water has no strong, clear peak between 0.5 and 5 eV, but rises to 55 μm² per μm³ by 5 eV. The sphere's plasmon needs ε₁ near −3.5 and a small ε₂.", "From 3.68 eV to 4.93 eV, ε₁ is negative for one polarisation and positive for another, and that is the widest of several such stretches. But to count as hyperbolic it has to be larger in size than ε₂ in both, and no such range is 0.05 eV wide. Within that stretch it comes nearest at 4.04 eV, where ε is −1.7 + 10i along a, 0.35 + 8.4i along b and 3.1 + 11i along c."]}, "run_times": {"this_property": ["r²SCAN single point with independent-particle optics (11 atoms, 324 k-points, 163 bands, k·p interpolation between the k-points): 1.9 min on 4 vCPUs (AMD EPYC)."]}}